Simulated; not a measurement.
{"formula": "TlCoF4", "space_group": "C2/c", "property": "magnetic ground state among collinear orders", "method": {"name": "r²SCAN+U (U = 2.3 eV on Co)", "program": "dft", "known_error": "On oxides and halides with a U in our tests, it told rightly whether a magnet has a net moment or is an antiferromagnet in 158 of 184, missed measured ordered moments by 0.3 μB on average, and gave an order to 10 of 11 that really have none. Its competing phases and elements may have used any of our builds. Put on one zero, their energies agreed within 0.13 meV per atom in nine of ten, but about one magnetic run in fifty ended in another state."}, "notes": ["The moments are spins alone, and a site's is that within a sphere whose radius is about 0.4 of its atom's shortest bond.", "A label such as F1 counts that element's sites, in the structure's order.", "The values with spin–orbit coupling rest on a further run, with no atom moved and the spins started along c. All the others leave it out.", "In our tests on five chlorides and bromides, the gap in r²SCAN with a U was up to 1.5 eV too narrow. We have tested no fluoride, whose gap may be several eV too narrow."], "caution": "Some of these results are doubtful; see the notes after them.", "structure": {"cell": {"a": 13.276, "b": 5.256, "c": 5.369, "beta": 111.17}, "sites": [["Tl", "4e", 0, 0.2208, 0.25], ["Co", "4c", 0.25, 0.25, 0], ["F", "8f", 0.1089, 0.3514, 0.8969], ["F", "8f", 0.2116, 0.0496, 0.6689]], "relaxed_in": "r²SCAN+U (U = 2.3 eV on Co)", "starting_structure": "a calculated one from the Open Quantum Materials Database"}, "values": {"magnetic_order": "antiferromagnetic", "kind_of_order_is_decided_in_this_method": true, "net_moment_μB_per_formula_unit": 0.0, "site_moments_μB": {"Co": [3.08, -3.08], "F1": [0.16, -0.16]}, "with_spin_orbit": {"sizes_of_spin_moments_μB": {"Co": 3.08, "F": {"from": 0.0, "to": 0.16}}}, "without_it_on_the_same_k_points": {"sizes_of_spin_moments_μB": {"Co": 3.08, "F": {"from": 0.0, "to": 0.16}}}, "list_of_orders": [{"order": "the ground state's order (spins opposed in all of the Co–Co pairs at 3.74 Å, none at 5.23 Å and all at 6.22 Å)", "energy_meV_per_magnetic_atom": -61}, {"order": "spins opposed in all of the Co–Co pairs at 3.74 Å, none at 5.23 Å and none at 6.22 Å", "energy_meV_per_magnetic_atom": -60}, {"order": "spins opposed in half of the Co–Co pairs at 3.74 Å, all at 5.23 Å and all at 6.22 Å", "energy_meV_per_magnetic_atom": -31}, {"order": "spins opposed in half of the Co–Co pairs at 3.74 Å, none at 5.23 Å and half at 6.22 Å", "energy_meV_per_magnetic_atom": -31}, {"order": "parallel spins", "energy_meV_per_magnetic_atom": 0}]}, "ground_state": {"method": "r²SCAN+U", "program": "dft", "energy_above_hull_meV_per_atom": 54}, "notes_on_the_results": {"notes": ["By their coarse meshes of k-points, the list's energies can be several meV off.", "Spins are opposed in all of the Co–Co pairs at 3.76 Å and in none at 5.26 Å. The spins form alternating (001) layers, 2.5 Å apart. The pairs that F bridges at over 140° are Co–F–Co at 3.76 Å (145°), all opposed.", "This is the lowest state found from ten collinear starts. The list's distances and energies, per Co, are from rougher runs with fewer k-points, on the structure relaxed from parallel spins. With the two compared states relaxed and with the full k-points, this state lies 67 meV per Co below parallel spins. The list leaves out further states, from −31 up.", "The electrons with a U may settle in several states, and this is the lowest that a search found in this cell."]}}